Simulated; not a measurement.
{"formula": "C19H14O3", "space_group": "P-1", "property": "spin–orbit splittings at the band edges", "method": {"name": "r²SCAN with spin–orbit coupling", "program": "dft", "known_error": "In our tests on 11 semiconductors with no atom heavier than tellurium, r²SCAN's split-off energies were typically 5% under the measured ones (in Carrier and Wei, arXiv:cond-mat/0403409), while its gaps are usually too narrow, and its spin splittings have had only one test against measurement (Sakano et al., arXiv:1205.3005)."}, "notes": ["The bands, and so the gap, were made self-consistent with spin–orbit coupling, with no atom moved.", "The crystal has an inversion, which with time reversal keeps every level twofold, so no band's spins are split.", "Coordinates of k are in the reciprocal axes of the conventional cell.", "The remaining notes are on the crystal's structure and ground state.", "In a crystal of molecules, the gap in r²SCAN+rVV10 was typically 35 to 45% narrower than by G₀W₀ in our tests."], "structure": {"cell": {"a": 8.217, "b": 8.481, "c": 10.768, "alpha": 87.28, "beta": 69.37, "gamma": 77.83}, "sites": [["C", "2i", 0.011, 0.2471, 0.4913], ["C", "2i", 0.0105, 0.1074, 0.6968], ["C", "2i", 0.0935, 0.127, 0.5573], ["C", "2i", 0.0965, 0.9848, 0.7593], ["C", "2i", 0.1509, 0.6554, 0.4413], ["C", "2i", 0.1578, 0.7903, 0.2357], ["C", "2i", 0.1902, 0.2693, 0.0802], ["C", "2i", 0.2363, 0.678, 0.3051], ["C", "2i", 0.2412, 0.5263, 0.5062], ["C", "2i", 0.2456, 0.4157, 0.7099], ["C", "2i", 0.2451, 0.7866, 0.0884], ["C", "2i", 0.2548, 0.8854, 0.687], ["C", "2i", 0.2576, 0.0246, 0.4868], ["C", "2i", 0.2818, 0.3349, 0.1446], ["C", "2i", 0.2825, 0.1835, 0.9604], ["C", "2i", 0.3361, 0.9047, 0.5499], ["C", "2i", 0.4417, 0.7668, 0.0325], ["C", "2i", 0.4651, 0.3151, 0.0897], ["C", "2i", 0.4655, 0.1677, 0.9032], ["H", "2i", 0.0376, 0.9684, 0.8646], ["H", "2i", 0.076, 0.2596, 0.3859], ["H", "2i", 0.0468, 0.2849, 0.1231], ["H", "2i", 0.161, 0.4353, 0.8137], ["H", "2i", 0.2092, 0.4033, 0.2369], ["H", "2i", 0.2567, 0.2929, 0.6773], ["H", "2i", 0.211, 0.1307, 0.9115], ["H", "2i", 0.3175, 0.7909, 0.7366], ["H", "2i", 0.3189, 0.0437, 0.3816], ["H", "2i", 0.3642, 0.601, 0.2543], ["H", "2i", 0.3775, 0.4377, 0.6938], ["H", "2i", 0.4604, 0.824, 0.4963], ["H", "2i", 0.4623, 0.8984, 0.1905], ["H", "2i", 0.4617, 0.6347, 0.8612], ["O", "2i", 0.1582, 0.7925, 0.0157], ["O", "2i", 0.1596, 0.5306, 0.6382], ["O", "2i", 0.3741, 0.4274, 0.4468]], "relaxed_in": "r²SCAN+rVV10", "starting_structure": "a measured one from the Crystallography Open Database"}, "values": {"r²SCAN_gap_without_the_coupling_eV": 2.54, "r²SCAN_gap_with_the_coupling_eV": 2.54, "valence_top_at": "zone-boundary point k = (0.5, 0.5, 0)", "conduction_bottom_at": "zone-boundary point k = (0, 0, 0.5)", "valence_spin_splitting_meV": 0, "valence_spin_splitting_coefficient_α_eV_Å": 0, "conduction_spin_splitting_meV": 0, "conduction_spin_splitting_coefficient_α_eV_Å": 0}, "ground_state": {"method": "r²SCAN+rVV10", "program": "dft", "energy_above_hull_meV_per_atom": 196, "magnetic_order": "none"}, "notes_on_the_results": {"notes": ["Without the coupling, neither edge is a threefold level that lies clear of the other bands, so no split-off energy is given.", "The remaining notes are on the crystal's structure and ground state.", "Its volume ends 6% smaller than in the measured structure from which it began. The calculation leaves out thermal and zero-point expansion."]}, "run_times": {"this_property": ["r²SCAN single point, 2 runs (72 atoms): 6 s (18 k-points) and 26 s (72 k-points) on 16 vCPUs (AMD EPYC).", "r²SCAN single point with band energies, 3 runs (72 atoms, 18 k-points): from 9 s (bands at 15 k-points) to 37 s (bands at 52 k-points) on 16 vCPUs, summing to 65 s.", "r²SCAN+SOC single point with band energies (72 atoms, 18 k-points, with a search for the band edges over many further k-points): 28 s on 16 vCPUs (AMD EPYC).", "Together these used 33 vCPU-minutes."]}}